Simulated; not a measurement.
{"formula": "NdOF", "space_group": "Pnma", "property": "large polarons", "method": {"name": "r²SCAN, by Fröhlich's model and Feynman's solution of it, from the band masses, the Born charges and the vibrations at Γ", "program": "our DFT code", "known_error": "In our tests on six simple semiconductors and halides, the electrons' coupling lay within 20% of the value that follows from measurements in five (listed by Devreese, arXiv:cond-mat/0004497) and was half of it in CuCl (whose measured phonon we took from memory), and holes, edges of d or f bands and compounds of Pb, Bi or Po weren't tested; none of those tests used our PAW files with 4f in the core."}, "notes": ["With 4f held in the core, the band edges are those of the other electrons, and the real crystal may have a 4f level between them.", "Masses are in electron masses, at the polar phonons' energy from each band edge, and α is the Fröhlich coupling. The model leaves out short-range forces, which can trap a carrier whatever its α.", "Here k is in the reciprocal vectors of the cell that is given.", "The remaining notes are on the crystal's structure and ground state.", "Nd is calculated as trivalent, with its 4f electrons held in the core, so their moment and levels are left out. Its PAW file is pslibrary's, regenerated with an added f projector that was set by agreement with VASP.", "The gap in r²SCAN is usually too narrow, but the 4f levels that are left out, above all Pr's and Tb's, can really lie inside a wide gap, and make the real one narrower still."], "structure": {"cell": {"a": 6.26, "b": 3.821, "c": 6.973}, "sites": [["Nd", "4c", 0.2237, 0.25, 0.1005], ["O", "4c", 0.3498, 0.25, 0.4196], ["F", "4c", 0.4783, 0.25, 0.8363]], "relaxed_in": "r²SCAN", "starting_structure": "a calculated one from the Open Quantum Materials Database"}, "values": {"electron_frohlich_coupling": 3.91, "electron_polaron_binding_meV": 228, "electron_polaron_mass_m_e": 3.9, "hole_frohlich_coupling": 4.39, "hole_polaron_binding_meV": 258, "hole_polaron_mass_m_e": 5.3, "mean_longitudinal_polar_phonon_meV": 55}, "ground_state": {"method": "r²SCAN", "program": "our DFT code", "energy_above_hull_meV_per_atom": 31, "magnetic_order_without_4f_moments": "none"}, "notes_on_the_results": {"notes": ["ε∞ is 3.61 and ε₀ is 15.5, and 1/ε∞ − 1/ε₀, as a mean over directions, is 0.213. The longitudinal polar modes that screen most lie between 30 and 72 meV.", "Electrons, at a point near k = (0, 0.21, 0): the conductivity mass is 1.5, and α uses ⟨√m⟩² = 1.3. Summed over the polar modes, α is 3.91, and with a mean phonon of 55 meV the length √(ħ/2mω) is 7.3 Å. The polaron is bound by 228 meV, and its mass is 3.9.", "Holes, at a point near k = (0, 0.38, 0): the conductivity mass is 1.7, and α uses ⟨√m⟩² = 1.7. Summed over the polar modes, α is 4.39, and with a mean phonon of 55 meV the length √(ħ/2mω) is 6.4 Å. The polaron is bound by 258 meV, and its mass is 5.3. By direction and band, the masses run from about 1.2 to 3.6 or more, so one mass stands for them only roughly.", "Each band within 0.12 eV of an edge is calculated out to 0.4 Å⁻¹ from it, and interpolated smoothly between the calculated directions. The conductivity mass is from the carriers' mean squared speed in those bands, by Boltzmann's weights. Their kT is set to two fifths of the phonons' energy, so that a parabolic band's current would be carried at that energy.", "For the coupling and the range of masses, a band is taken as a parabola in each direction, which understates α and the polaron's mass where it flattens further out. Where it doesn't reach the phonons' energy, the parabola is fitted where it comes nearest to that, and is rough. In the coupling, a split-off band counts by its Boltzmann factor at 300 K, or is left out if it's over 0.04 eV away and flat in some direction. A polaron's mass is the conductivity mass times the factor that Feynman's whole solution gives for the ellipsoid that best fits its band.", "The remaining notes are on the crystal's structure and ground state.", "The crystal lies 31 meV per atom above another structure of this formula, a measured one (COD 1531113) in space group R-3m."]}, "run_times": {"this_property": ["Our DFT code, r²SCAN DFPT Γ-point phonons, permittivity and Born charges with their ground state (12 atoms, 54 k-points): 2.4 min on 16 vCPUs (Intel Xeon).", "Our DFT code, r²SCAN single point with band energies, 3 runs (12 atoms, 54 k-points): from 9 s (bands at 1 k-point) to 19 s (bands at 98 k-points) on 4 vCPUs (Intel Xeon), summing to 47 s.", "Together these used 41 vCPU-minutes."]}}